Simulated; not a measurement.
{"formula": "Ca2MgAu4Si3", "space_group": "P-4m2", "property": "electric field gradients and quadrupole couplings", "method": {"name": "r²SCAN", "program": "dft", "known_error": "These runs use's own PAW data, which differ from the ground state's."}, "notes": ["The gradients are for atoms at rest. Vzz is the tensor's principal value of largest size. A coupling is the size of eQVzz/h, for the isotope's tabulated quadrupole moment Q (Stone, IAEA, INDC(NDS)-0833, 2021). A site's number counts its element's sites in the structure's order.", "Spin–orbit coupling is left out, which can move the gradients at and beside Au. In our tests it moved some heavy elements' by next to nothing, and Bi's in Bi₂Se₃ by over half."], "caution": "Some of these results are doubtful; see the notes after them.", "values": {"sites": {"Ca": {"Vzz_1e21_V_per_m2": 1.12, "asymmetry": 0.56, "isotope": "43Ca", "quadrupole_coupling_size_MHz": 1.1, "highest_NQR_line_MHz": 0.229}, "Mg": {"Vzz_1e21_V_per_m2": 0.05, "asymmetry": 0.0, "isotope": "25Mg", "quadrupole_coupling_size_MHz": 0.24, "highest_NQR_line_MHz": 0.072}, "Au1": {"Vzz_1e21_V_per_m2": -6.39, "asymmetry": 0.0, "Vzz_axis": "along c", "isotope": "197Au", "quadrupole_coupling_size_MHz": 84.5, "highest_NQR_line_MHz": 42.2}, "Au2": {"Vzz_1e21_V_per_m2": -2.95, "asymmetry": 0.0, "Vzz_axis": "along c", "isotope": "197Au", "quadrupole_coupling_size_MHz": 39.0, "highest_NQR_line_MHz": 19.5}, "Au3": {"Vzz_1e21_V_per_m2": 25.1, "asymmetry": 0.07, "Vzz_axis": "at right angles to c", "isotope": "197Au", "quadrupole_coupling_size_MHz": 332, "highest_NQR_line_MHz": 166}, "Si1": {"Vzz_1e21_V_per_m2": 0.92, "asymmetry": 0.0}, "Si2": {"Vzz_1e21_V_per_m2": -0.27, "asymmetry": 0.4}}}, "structure": {"cell": {"a": 4.284, "c": 10.64}, "sites": [["Ca", "2g", 0, 0.5, 0.262], ["Mg", "1a", 0, 0, 0], ["Au", "1c", 0.5, 0.5, 0.5], ["Au", "1d", 0, 0, 0.5], ["Au", "2g", 0, 0.5, 0.8577], ["Si", "1b", 0.5, 0.5, 0], ["Si", "2g", 0, 0.5, 0.6314]], "relaxed_in": "r²SCAN", "starting_structure": "a calculated one from the Alexandria database"}, "ground_state": {"method": "r²SCAN", "program": "dft", "energy_above_hull_meV_per_atom": 40, "magnetic_order": "none"}, "notes_on_the_results": {"notes": ["At Au1, a coarser mesh of k-points changes the gradient by 6%.", "By Löwdin's projections in the DFT code, Au1's d orbitals hold 9.58 electrons, and dxy + dx²−y² − (dxz + dyz)/2 − dz² is +0.02, with z along the axis of Vzz; Au2's d orbitals hold 9.58 electrons, and dxy + dx²−y² − (dxz + dyz)/2 − dz² is +0.02, with z along the axis of Vzz; Au3's d orbitals hold 9.62 electrons, and dxy + dx²−y² − (dxz + dyz)/2 − dz² is −0.05, with z along the axis of Vzz. These counts move charge from anions to cations, so they compare only between sites with like neighbours, and to about 0.03 electron. A positive imbalance makes Vzz more positive, but uneven p orbitals, which aren't counted, often outweigh it.", "The gradient at Au1, Au2 and Au3 is less sure than the known error says. Those of linear gold(I) were 11 to 38% too small, and those of square-planar gold(III) up to 1.9 mm/s off, most of all where the measured one is near zero.", "At Ca, Mg, Si1 and Si2, a coarser mesh of k-points may change the gradient by up to a quarter, or by 0.04 × 10²¹ V/m² where it is small."]}, "run_times": {"this_property": ["r²SCAN single point with electric field gradients (10 atoms, 1,960 k-points): 95 s on 4 vCPUs (Intel Xeon).", "r²SCAN single point with electric field gradients on a coarser k-mesh as a check (10 atoms, 968 k-points): 82 s on 4 vCPUs (Intel Xeon).", "r²SCAN single point (10 atoms, 432 k-points): 33 s on 4 vCPUs (AMD EPYC).", "Together these used 14 vCPU-minutes."]}}